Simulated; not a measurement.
{"material": "amorphous Sc₂O₃", "nominal_atomic_percent": {"O": 60.0, "Sc": 40.0}, "how_its_cells_were_made": "The learned potential PET-MAD-S 1.6 cooled 6 melts of about 100 atoms (starting temperature 3000 to 3700 K) at 81 to 620 K/ps, with its pressure corrected to DFT's, to 45% of their starting temperature, and then to 300 K in a few ps. VASP, in r²SCAN+rVV10 without spin, then relaxed each glass's atoms and volume at 0 K. Springs kept the hot anions from pairing. So fast a quench leaves more disorder than a real glass has, and the composition may really crystallise or unmix.", "cells": 6, "density": {"method": "The volume that VASP's r²SCAN+rVV10 gave after the learned potential's quench.", "known_error": "It was 4% from the measured density (root mean square) in 45 oxide glasses and dense films.", "g_per_cm3": 3.79}, "thermal_conductivity": {"method": "Calculated by the harmonic theory of Allen and Feldman, in r²SCAN+rVV10 without spin, by our plane-wave PAW DFT code. That relaxed each cell's atoms again at its volume, to 0.003 eV/Å, and found its force constants by perturbation theory, at 500 eV and Γ. They were interpolated to 4×4×4 wavevectors, with the long-ranged forces of the Born charges. A mode's diffusivity sums its couplings to the others by the heat flux, and we gave that sum's delta function a Gaussian's standard deviation of 1.2 meV, which is four spacings of the lower half of the modes. The modes have Bose–Einstein statistics, and the structure is frozen at every temperature. Anharmonicity, the long free paths of sound waves, any electrons' heat and a film's interfaces are left out.", "known_error": "It usually reads low, and it failed its check on films. For about 55 bulk oxide glasses at room temperature, it gave a median 0.8 of the measured value, and 0.65 to 1.1 for eight in ten. About a quarter of those were measured as diffusivities, which we multiplied by our own heat capacities. For 19 oxide and nitride films the median was 0.8 too, but that range was 0.5 to 1.6, and it predicted the changes between one laboratory's films no better than assuming none. In–Zn and In–Ga–Zn oxides read 0.45 to 0.75, and no oxide of Hf or Zr could be checked. Other temperatures are nearly unchecked, and the cold values can be much lower still, as Si₃N₄'s was at 100 K.", "numerical_tests": "In tests on three to fourteen oxide cells each, other k-points, a higher cutoff or HSE06 moved the value at 300 K by under 2%. Twice the atoms moved Al₂O₃'s by 2%, and SiO₂'s by −1 ± 8%. VASP's force constants, with our own sum, agreed within 3% in two cells.", "cautions": ["Some of these results are doubtful; see the notes after them."], "at_300_k_w_per_m_k": 1.32, "its_standard_error_over_the_cells": 0.02, "by_cell_at_300_k_w_per_m_k": {"1": 1.38, "2": 1.29, "3": 1.27, "4": 1.3, "5": 1.35, "6": 1.33}, "thermal_diffusivity_at_300_k_mm2_per_s": 0.507, "by_temperature_w_per_m_k": {"100 K": 0.588, "150 K": 0.883, "200 K": 1.09, "250 K": 1.23, "300 K": 1.32, "400 K": 1.43, "500 K": 1.49, "600 K": 1.53}, "notes_on_the_results": {"cautions": ["In cell 4, some interpolated modes away from Γ are imaginary, and are left out.", "In cell 4, halving or doubling the Gaussian changes the value at 100 K by 12%."]}}, "minimum_thermal_conductivity": {"method": "Cahill and Pohl's formula, for comparison, with the speeds of sound from Voigt's averages of VASP's r²SCAN+rVV10 elastic constants. For those a learned potential proposed how the ions follow a strain.", "known_error": "For about 75 oxides and nitrides, the value at 300 K was a median 1.0 times the measured one, and 0.7 to 1.6 for eight in ten. Such cells' Young's moduli average about a fifth under the measured ones, so the speeds are probably a tenth low.", "longitudinal_and_transverse_speeds_km_per_s": [7.16, 3.74], "at_300_k_w_per_m_k": 1.2, "at_high_temperature_w_per_m_k": 1.5}, "thermodynamics": {"method": "Our harmonic sums over the same r²SCAN+rVV10 modes of our DFT code, at constant volume.", "known_error": "They weren't checked against measurements. They leave out anharmonicity, expansion, the glass transition and the configurational entropy.", "heat_capacity_j_per_g_k": {"100 K": 0.232, "150 K": 0.397, "200 K": 0.527, "250 K": 0.62, "300 K": 0.686, "400 K": 0.767, "500 K": 0.811, "600 K": 0.837}, "vibrational_entropy_at_300_k_j_per_k_and_mole_of_atoms": 17.4, "zero_point_energy_mev_per_atom": 68.9}, "vibrations": {"method": "Our sums over the same harmonic r²SCAN+rVV10 modes and Allen–Feldman diffusivities of our DFT code, with the cells pooled. A participation ratio is 1 where all atoms share a mode's energy equally.", "known_error": "They weren't checked against measurements. In four cells of various glasses, VASP's wavenumbers agreed within about 5 cm⁻¹ (root mean square). So small a cell describes the lowest band poorly, and overstates a localised mode's participation ratio.", "columns": ["per cent of the modes", "their mean diffusivity in mm²/s", "per cent of the conductivity at 300 K", "their mean participation ratio at Γ", "per cent of the infrared intensity at Γ, by the Born charges of every cell"], "by_wavenumber_per_cm": {"0 to 50": [0.5, 2.313, 3.3, 0.11, 0.1], "50 to 100": [3.3, 0.97, 8.2, 0.34, 0.6], "100 to 150": [6.3, 0.729, 11.6, 0.39, 1.5], "150 to 200": [8.6, 0.643, 13.5, 0.41, 2.8], "200 to 250": [9.2, 0.601, 13.1, 0.43, 5.4], "250 to 300": [9.0, 0.546, 11.1, 0.47, 8.6], "300 to 350": [9.9, 0.474, 10.1, 0.48, 15.9], "350 to 400": [10.7, 0.431, 9.2, 0.49, 19.2], "400 to 450": [10.4, 0.366, 7.1, 0.48, 16.9], "450 to 500": [9.2, 0.304, 4.8, 0.44, 13.9], "500 to 550": [6.9, 0.252, 2.7, 0.37, 7.4], "550 to 600": [4.1, 0.236, 1.4, 0.34, 2.6], "600 to 650": [4.2, 0.284, 1.5, 0.35, 1.8], "650 to 700": [4.1, 0.297, 1.4, 0.29, 1.8], "700 to 750": [2.7, 0.289, 0.8, 0.22, 1.0], "750 to 800": [0.8, 0.248, 0.2, 0.08, 0.4]}}, "dielectric_response": {"method": "Perturbation theory in r²SCAN+rVV10 by our DFT code, on a shifted 2×2×2 mesh, with the ions' part from the harmonic modes at Γ. One soft mode can dominate that part in a cell, so these are medians over every cell.", "known_error": "These weren't themselves checked against measurements. In 356 oxide cells both constants were a median 2% above those of a method in VASP, whose static constant erred by about 25% against measured oxides. That one was 1.6 to 1.8 times too high for five of nine films with much La or Zr, and only 0.4 to 0.6 of the four highest measured constants, those of Nb₂O₅, SrTa₂O₆, LaLuO₃ and a bismuth borate.", "electronic_dielectric_constant": 4.31, "static_dielectric_constant": 20.2, "mean_born_charges_e": {"O": -2.48, "Sc": 3.72}}, "notes_on_the_results": {"remarks": ["5 of the 6 melts showed Bragg peaks at first, and ended amorphous only when cooled again, faster."]}, "run_times": ["r²SCAN+rVV10 relaxation, perturbation theory with a field and Allen–Feldman sums in our DFT code, 6 runs (100 atoms): 437 to 626 s each on 16 vCPUs (AMD EPYC)."]}